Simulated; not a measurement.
{"formula": "ZrIrPdZn", "space_group": "F-43m", "property": "orbital make-up of the electronic states", "method": {"name": "r²SCAN, with Löwdin's projections of the states", "program": "our DFT code", "known_error": "In our tests on 61 crystals, our DFT code and VASP agreed within 0.05 eV on a centre and 1 point on a share nine times in ten, but another choice of orbitals often changes a share by 10 to 60% of itself, and typically moves a centre by 0.1 eV, or by 0.3 for an early metal's d and 0.7 for a metal's p."}, "notes": ["Our DFT code projects the states on free atoms' orbitals, made orthogonal by Löwdin's method, and our own script averages over energy, so counts and shares are approximate.", "A shell's centre is the mean energy of the middle 80% of its filled states, over all its element's atoms, and its marks are the means around their 10% and 90% points. Its count includes its share of the bonds, so a formally empty shell has one too.", "In our tests against measurement (in arXiv:1505.05245 and arXiv:2007.11150), r²SCAN put the d states of Zn and Cd 1.6 to 3.2 eV too high.", "Energies are from the Fermi level, and states are counted down to −12 eV, or −17 for Zr 4d and Zn 3d. A shell may have gaps between its marks, so its centre is a mean and needn't be a level. Weight in a distant band can pull a mark far out, and the centre too.", "Densities of states are of both spins, and are converged to about 5%, except beside narrow peaks and in dips. Those at the Fermi level are averaged over about 0.1 eV, so beside a steep edge they take in its tail.", "The rest of the states lies in shells that aren't named, such as most elements' outer s, or in no orbital, as between the atoms. Most metals' empty p shells aren't projected on, so their neighbours' counts and shares take in part of that weight.", "These states are calculated without spin–orbit coupling, which would split Ir 5d."], "values": {"filled_shells": {"Zr 4d": {"electrons_per_atom": 3.0, "centre_eV": -3.24, "lower_mark_eV": -5.9, "upper_mark_eV": -0.7}, "Ir 5d": {"electrons_per_atom": 8.2, "centre_eV": -2.86, "lower_mark_eV": -4.9, "upper_mark_eV": -1.6}, "Pd 4d": {"electrons_per_atom": 9.3, "centre_eV": -3.76, "lower_mark_eV": -5.2, "upper_mark_eV": -2.0}, "Zn 3d": {"electrons_per_atom": 10.0, "centre_eV": -7.31, "lower_mark_eV": -7.4, "upper_mark_eV": -6.7}}, "states_at_the_fermi_level_per_eV_per_atom": 0.53, "mean_states_per_eV_per_atom_in_ranges_from_the_fermi_level": {"−1.5 to 0 eV": 0.42, "−0.3 to 0 eV": 0.66, "0 to 0.3 eV": 0.45, "0 to 1.5 eV": 0.51}, "shares_at_the_fermi_level_percent": {"Zr 4d": 31, "Ir 5d": 23, "Pd 4d": 15, "the rest": 30}, "states_at_the_fermi_level_per_eV_per_atom_of_its_element": {"Zr 4d": 0.65, "Ir 5d": 0.49, "Pd 4d": 0.33, "Zn 3d": 0.009}}, "structure": {"cell": {"a": 6.349}, "sites": [["Zr", "4a", 0, 0, 0], ["Ir", "4c", 0.25, 0.25, 0.25], ["Pd", "4d", 0.75, 0.75, 0.75], ["Zn", "4b", 0.5, 0.5, 0.5]], "relaxed_in": "r²SCAN", "starting_structure": "a calculated one from the Alexandria database"}, "ground_state": {"method": "r²SCAN", "program": "our DFT code", "energy_above_hull_meV_per_atom": 81, "magnetic_order": "none"}, "notes_on_the_results": {"notes": ["Within 1.5 eV of the Fermi level the density of states, per eV and atom and averaged over about 0.1 eV, is highest (0.72) at the lower end of that range. Within 1.5 eV of the Fermi level it is lowest (0.15) at −0.55 eV."]}, "run_times": {"this_property": ["Our DFT code, r²SCAN single point with density of states (4 atoms, 10×10×10 k-mesh, 18×18×18 k-mesh for the density of states): 40 s on 4 vCPUs (Intel Xeon)."]}}